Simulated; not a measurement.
{"material": "amorphous SiO₂/largely crystalline HfO₂ with an oxide layer of 75% Y and 25% Mo", "family": "dipole layers between amorphous silica and largely crystalline hafnia", "design": {"dopant": "Y", "codopant": "Mo", "share": 25}, "added_cations_1e14_per_cm2": {"Mo": 1.81, "Y": 5.44}, "method": "Learned potentials made this structure. NEP89 quenched the two films, and PET-MAD relaxed them, and then, with every mass set to 25 u, melted the middle of the stack at 5000 K, held it at 3200 K for 4.5 ps, cooled it to 1400 K in 9 ps and then to 100 K, and relaxed it. r²SCAN at 500 eV (PAW, Γ point, dipole correction) then relaxed it for up to 12 steps, towards 0.12 eV/Å. Atoms tagged 0 stayed where the potentials put them, and those tagged 2 moved as one body. The undoped stacks' and crystalline oxides' values were calculated beforehand in the DFT code, with the same PAW files. A threshold shift is the vacuum step of a blank, which is the same stack with a layer of HfO₂, less this stack's.", "check_against_measurements": "This method missed its check: for six elements, differences between mean shifts were 0.32 V off, where 0.25 was allowed and predicting no change gives 0.44. That supports a large change's direction, and not its size. The other quantities are unchecked. No measured shift was compared for Mo. Measured with Y alone, in other stacks: −0.14 V for 0.1 nm of its oxide, and −0.22 V for 0.7 nm (Zheng et al., IEEE Transactions on Electron Devices, 2022).", "limits": "There is no silicon channel, gate metal or fixed charge, and the layer was put at the interface by hand. The potentials have no explicit long-range electrostatics. PET-MAD's energies favour large dipoles more than r²SCAN's do, so it probably exaggerates differences between layers. The slab's free faces can set its gap. The melt's height is fixed by an assumed volume for each oxide, which the added thickness mostly repeats.", "note": "This is one small glass. Its step scatters from glass to glass by 0.6 to 1.2 V, depending on the layer, so only the mean of many is a prediction. A state's shares are as the DFT code divides it among the atoms, and another division would give other shares.", "zero_of_the_shifts": "The blank only adds HfO₂ to HfO₂, which should shift nothing, yet its vacuum step lies 0.26 ± 0.05 V from that of the stack with no layer, for an unknown cause. So the zero of these shifts is unsure by about that much, and those from the blank were mostly more negative than the measured ones.", "threshold_shift_of_all_cells_V": {"mean": -0.419, "standard_error": 0.08, "cells": 128, "mean_from_the_stack_with_no_layer": -0.154}, "r2SCAN": {"vacuum_step_hafnia_less_silica_eV": -1.492, "slab_gap_eV": 2.408, "highest_filled_state_shares": {"O": 0.94, "Si": 0.0, "Hf": 0.03, "Y": 0.02, "Mo": 0.0}, "lowest_empty_state_shares": {"O": 0.38, "Si": 0.01, "Hf": 0.04, "Y": 0.0, "Mo": 0.58}, "threshold_shift_V": 0.516, "largest_force_left_eV_per_angstrom": 0.076, "dopants": {"Mo": {"effective_coordination_number": 4.5, "oxygen_bond_angstrom": 1.82, "share_of_its_oxygens_on_Si": 0.2, "share_of_its_oxygens_on_Hf": 0.4}, "Y": {"effective_coordination_number": 4.8, "oxygen_bond_angstrom": 2.22, "share_of_its_oxygens_on_Si": 0.5, "share_of_its_oxygens_on_Hf": 0.45}}, "Si_O_Si_bridges": 41, "oxygens_on_one_Si": 14, "O_O_bonds": 0}, "structure_from_the_learned_potentials": {"cell_angstrom": [10.5, 10.5, 30.0], "elements": "O O O O O O Si O Si Si Si O O O O O Si Si Si O O O O O O Si Si Si O O O Si O O O O Si O O O O Si O O O O Si Si O O Si Si O O Si O O O O O Si Si Si Si O O O Si O O O Si O O Hf O O Hf O Hf O O O Hf O Hf O O O O Hf O Hf Hf Hf Hf O O O O O O Hf O O O Hf O Hf O O O O Hf O O Hf Hf O O O Hf O O Hf O Hf O O O Hf Hf O O O Hf Hf O O O O Hf O O Y O O O O O O Y O Y O O Mo O Mo Y O Y O Y O O O", "tags": "10111001101101000101001001100010000101111001000010001111001111100101010121112212222122111221211121121122211112112222121221122112211122122111222111111111111111111111111", "positions_angstrom": [[7.402, 2.499, 9.968], [5.072, 6.774, 6.626], [5.013, 6.868, 10.138], [9.736, 7.675, 11.112], [10.163, 9.837, 12.324], [7.881, 7.636, 6.289], [1.552, 8.604, 6.632], [6.324, 8.98, 10.843], [4.3, 5.446, 9.893], [4.148, 9.952, 6.464], [8.818, 0.239, 11.918], [3.22, 5.531, 11.103], [2.979, 3.093, 6.534], [5.24, 2.082, 11.621], [3.766, 5.393, 8.356], [9.77, 1.144, 8.721], [4.413, 2.364, 6.765], [6.233, 9.334, 12.445], [8.202, 1.289, 9.125], [5.334, 4.23, 10.104], [1.189, 4.68, 8.115], [5.832, 3.13, 6.457], [2.864, 1.32, 12.856], [2.469, 7.542, 7.496], [9.342, 5.638, 5.568], [1.878, 6.438, 11.37], [4.118, 0.938, 11.946], [9.357, 4.074, 6.015], [6.7, 7.83, 8.481], [0.802, 9.751, 7.495], [1.302, 6.534, 9.845], [0.252, 5.694, 8.976], [4.373, 0.968, 5.917], [9.897, 6.681, 7.976], [2.63, 5.498, 6.033], [7.436, 6.562, 10.814], [3.447, 0.871, 8.918], [9.256, 1.709, 12.367], [0.662, 9.746, 9.994], [8.842, 5.682, 12.776], [1.06, 5.709, 12.512], [7.42, 2.819, 6.737], [1.883, 1.278, 8.735], [3.724, 1.268, 21.075], [0.444, 3.66, 5.927], [4.423, 2.023, 8.353], [1.805, 4.212, 6.658], [0.62, 0.262, 8.734], [7.584, 10.183, 12.817], [3.784, 10.035, 8.057], [9.432, 7.019, 6.436], [6.34, 7.835, 6.903], [4.92, 10.23, 12.68], [9.66, 5.2, 10.128], [6.424, 7.608, 10.042], [1.781, 8.071, 11.751], [8.34, 2.939, 5.329], [7.462, 1.465, 7.67], [2.244, 10.411, 16.091], [3.664, 0.484, 10.45], [6.232, 3.146, 10.936], [6.661, 4.069, 16.014], [3.335, 10.099, 17.211], [3.541, 6.37, 7.081], [8.438, 3.956, 7.413], [8.287, 0.169, 10.345], [2.795, 9.296, 5.759], [9.002, 6.238, 11.228], [5.598, 9.187, 6.339], [5.278, 3.486, 15.497], [0.24, 7.899, 5.892], [0.401, 8.815, 11.278], [7.824, 3.092, 22.653], [4.289, 5.346, 13.979], [2.286, 6.518, 20.555], [3.952, 8.585, 17.136], [7.824, 10.093, 22.654], [3.986, 1.338, 23.15], [8.895, 3.304, 18.753], [1.32, 6.587, 24.245], [7.868, 1.34, 24.61], [10.352, 6.589, 22.852], [10.351, 3.089, 22.854], [4.99, 5.073, 18.962], [2.615, 4.838, 24.622], [1.321, 3.087, 24.246], [8.814, 6.62, 19.04], [3.719, 8.377, 20.99], [10.434, 3.728, 14.72], [7.868, 4.839, 24.608], [6.575, 3.086, 24.24], [1.171, 8.471, 20.686], [9.238, 4.838, 23.138], [7.797, 6.445, 17.145], [4.834, 8.417, 19.293], [7.954, 3.098, 20.497], [0.174, 1.337, 24.666], [9.067, 4.848, 20.978], [3.15, 10.014, 18.886], [5.428, 1.336, 24.671], [6.164, 6.851, 18.703], [6.472, 1.656, 20.232], [1.321, 10.086, 24.246], [0.174, 4.838, 24.668], [2.574, 6.591, 22.664], [2.714, 3.053, 15.305], [10.284, 4.819, 19.045], [3.794, 4.902, 20.889], [2.645, 2.976, 20.537], [10.35, 10.087, 22.855], [8.261, 8.166, 16.519], [1.336, 1.506, 20.246], [5.099, 10.087, 22.858], [6.574, 6.586, 24.239], [2.615, 1.341, 24.623], [5.427, 8.336, 24.671], [9.837, 3.114, 16.56], [9.238, 1.338, 23.138], [8.848, 1.32, 21.05], [2.573, 3.092, 22.663], [7.825, 6.591, 22.653], [7.479, 6.625, 20.582], [4.019, 5.173, 17.089], [2.616, 8.34, 24.62], [3.987, 8.337, 23.149], [8.848, 9.797, 18.965], [10.135, 8.274, 19.393], [5.428, 4.837, 24.671], [7.867, 8.339, 24.608], [10.225, 1.242, 15.909], [2.235, 10.294, 20.633], [7.629, 10.165, 20.458], [0.173, 8.336, 24.668], [5.099, 3.087, 22.858], [0.728, 8.966, 17.897], [6.575, 10.086, 24.24], [9.238, 8.337, 23.138], [6.721, 1.987, 17.615], [6.53, 4.78, 20.332], [8.897, 8.312, 21.074], [5.099, 6.586, 22.857], [3.986, 4.837, 23.15], [2.573, 10.093, 22.664], [1.316, 4.616, 20.453], [2.029, 7.316, 16.996], [4.415, 0.83, 17.19], [6.569, 4.588, 17.564], [6.179, 7.978, 13.275], [4.315, 2.992, 19.039], [3.606, 6.691, 19.056], [2.085, 5.664, 15.492], [9.938, 9.528, 16.319], [6.885, 3.946, 12.196], [1.627, 1.382, 14.578], [0.545, 7.877, 15.432], [6.408, 8.37, 20.681], [5.469, 1.495, 18.588], [0.93, 6.581, 18.907], [3.597, 4.568, 15.421], [8.673, 3.382, 13.406], [7.026, 5.555, 15.302], [6.318, 5.934, 13.198], [5.914, 10.166, 19.009], [0.175, 5.99, 14.416], [9.442, 5.317, 16.881], [0.802, 3.668, 17.806], [7.926, 3.148, 15.567]]}, "structure_after_r2SCAN": {"cell_angstrom": [10.5, 10.5, 30.0], "elements": "O O O O O O Si O Si Si Si O O O O O Si Si Si O O O O O O Si Si Si O O O Si O O O O Si O O O O Si O O O O Si Si O O Si Si O O Si O O O O O Si Si Si Si O O O Si O O O Si O O Hf O O Hf O Hf O O O Hf O Hf O O O O Hf O Hf Hf Hf Hf O O O O O O Hf O O O Hf O Hf O O O O Hf O O Hf Hf O O O Hf O O Hf O Hf O O O Hf Hf O O O Hf Hf O O O O Hf O O Y O O O O O O Y O Y O O Mo O Mo Y O Y O Y O O O", "tags": "10111001101101000101001001100010000101111001000010001111001111100101010121112212222122111221211121121122211112112222121221122112211122122111222111111111111111111111111", "positions_angstrom": [[7.471, 2.536, 9.932], [5.072, 6.774, 6.626], [5.007, 6.878, 10.188], [9.733, 7.726, 10.961], [10.13, 9.78, 12.325], [7.881, 7.636, 6.289], [1.552, 8.604, 6.632], [6.276, 9.044, 10.823], [4.305, 5.452, 9.882], [4.148, 9.952, 6.464], [8.834, 0.232, 11.867], [3.198, 5.497, 11.054], [2.979, 3.093, 6.534], [5.328, 2.082, 11.518], [3.766, 5.393, 8.356], [9.77, 1.144, 8.721], [4.413, 2.364, 6.765], [6.219, 9.411, 12.433], [8.202, 1.289, 9.125], [5.374, 4.261, 10.052], [1.189, 4.68, 8.115], [5.832, 3.13, 6.457], [2.89, 1.528, 12.648], [2.469, 7.542, 7.496], [9.342, 5.638, 5.568], [1.864, 6.404, 11.33], [4.166, 1.002, 11.874], [9.357, 4.074, 6.015], [6.7, 7.83, 8.481], [0.802, 9.751, 7.495], [1.306, 6.556, 9.806], [0.252, 5.694, 8.976], [4.373, 0.968, 5.917], [9.897, 6.681, 7.976], [2.63, 5.498, 6.033], [7.434, 6.629, 10.774], [3.447, 0.871, 8.918], [9.386, 1.685, 12.229], [0.704, 9.783, 10.018], [8.857, 5.792, 12.696], [0.989, 5.616, 12.379], [7.42, 2.819, 6.737], [1.883, 1.278, 8.735], [3.884, 1.472, 20.572], [0.444, 3.66, 5.927], [4.423, 2.023, 8.353], [1.805, 4.212, 6.658], [0.62, 0.262, 8.734], [7.578, 10.267, 12.778], [3.784, 10.035, 8.057], [9.432, 7.019, 6.436], [6.34, 7.835, 6.903], [4.913, 10.316, 12.695], [9.643, 5.202, 10.105], [6.391, 7.667, 10.035], [1.759, 8.028, 11.762], [8.34, 2.939, 5.329], [7.462, 1.465, 7.67], [2.404, 10.609, 15.653], [3.72, 0.443, 10.42], [6.284, 3.179, 10.867], [6.767, 4.156, 15.678], [3.542, 10.315, 16.714], [3.541, 6.37, 7.081], [8.438, 3.956, 7.413], [8.268, 0.142, 10.31], [2.795, 9.296, 5.759], [9.01, 6.304, 11.154], [5.598, 9.187, 6.339], [5.388, 3.583, 15.154], [0.24, 7.899, 5.892], [0.415, 8.811, 11.26], [7.996, 3.292, 22.156], [4.31, 5.397, 13.61], [2.461, 6.745, 20.069], [4.195, 8.816, 16.642], [7.995, 10.294, 22.157], [4.157, 1.539, 22.653], [9.035, 3.493, 18.308], [1.492, 6.788, 23.748], [8.04, 1.541, 24.113], [10.524, 6.79, 22.354], [10.523, 3.29, 22.356], [5.145, 5.258, 18.549], [2.787, 5.038, 24.124], [1.492, 3.288, 23.749], [8.983, 6.796, 18.573], [3.891, 8.592, 20.498], [10.628, 3.674, 14.453], [8.039, 5.04, 24.112], [6.747, 3.287, 23.743], [1.34, 8.671, 20.203], [9.409, 5.039, 22.641], [7.904, 6.565, 16.733], [5.008, 8.62, 18.795], [8.084, 3.298, 20.037], [0.346, 1.538, 24.169], [9.256, 5.024, 20.493], [3.323, 10.198, 18.386], [5.6, 1.537, 24.174], [6.334, 7.025, 18.237], [6.609, 1.855, 19.778], [1.493, 10.287, 23.749], [0.345, 5.04, 24.17], [2.746, 6.792, 22.167], [2.831, 3.157, 15.123], [10.471, 5.014, 18.622], [3.966, 5.103, 20.402], [2.782, 3.161, 20.031], [10.522, 10.288, 22.358], [8.358, 8.226, 15.991], [1.488, 1.686, 19.78], [5.27, 10.288, 22.361], [6.746, 6.787, 23.742], [2.787, 1.542, 24.126], [5.599, 8.537, 24.174], [9.911, 3.166, 16.312], [9.41, 1.539, 22.641], [9.006, 1.512, 20.544], [2.744, 3.293, 22.166], [7.997, 6.792, 22.156], [7.644, 6.838, 20.106], [4.255, 5.37, 16.686], [2.787, 8.541, 24.123], [4.159, 8.538, 22.652], [8.953, 9.928, 18.436], [10.302, 8.445, 18.912], [5.599, 5.038, 24.174], [8.039, 8.54, 24.111], [10.268, 1.316, 15.679], [2.415, 10.488, 20.137], [7.796, 10.358, 19.955], [0.345, 8.537, 24.171], [5.27, 3.288, 22.361], [0.854, 9.174, 17.43], [6.746, 10.287, 23.743], [9.41, 8.538, 22.641], [6.954, 2.122, 17.174], [6.703, 4.993, 19.918], [9.065, 8.522, 20.583], [5.271, 6.787, 22.36], [4.157, 5.038, 22.653], [2.744, 10.294, 22.167], [1.497, 4.838, 20.014], [2.223, 7.607, 16.533], [4.627, 1.036, 16.719], [6.734, 4.662, 17.234], [6.188, 8.052, 13.244], [4.482, 3.184, 18.564], [3.762, 6.917, 18.571], [2.192, 5.788, 15.249], [9.978, 9.633, 15.858], [6.972, 3.98, 12.089], [1.575, 1.663, 14.271], [0.677, 8.01, 15.042], [6.572, 8.563, 20.198], [5.65, 1.696, 18.119], [1.092, 6.773, 18.435], [3.694, 4.675, 15.108], [8.866, 3.482, 13.106], [7.083, 5.66, 14.999], [6.342, 6.012, 12.958], [6.082, 10.366, 18.546], [0.192, 6.04, 14.334], [9.602, 5.452, 16.436], [0.954, 3.764, 17.464], [8.061, 3.292, 15.201]]}, "run_times": ["melt and quench of 2 cells with the learned potential PET-MAD, 64 runs (167 atoms): 3,238 to 5,527 s each on 4 vCPUs (AMD EPYC, Intel Xeon).", "r²SCAN relaxation, 128 runs (167 atoms): 131 to 953 s each on 16 vCPUs (AMD EPYC, Intel Xeon).", "HSE06 single point, 4 runs (167 atoms): 482 to 805 s each on 16 vCPUs (AMD EPYC, Intel Xeon)."]}